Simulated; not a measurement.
{"material": "amorphous Ti₀.₇Si₀.₃O₁.₂₂N₀.₅₂ on 4H-SiC", "family": "amorphous insulators on GaN and silicon carbide", "design": {"channel": "4H-SiC", "host": "Ti", "guest": "Si", "share": 0.3, "nitrogen": 0.3}, "what": "one periodic stack of amorphous Ti₀.₇Si₀.₃O₁.₂₂N₀.₅₂ and 4H-SiC(0001), with two interfaces", "formula": "Ti28C120H24N24O56Si132", "method": "Quenched from the melt with the learned potential PET-MAD, and partly relaxed in r²SCAN with the channel's inner planes held. The barriers use this stack's line-up, HSE06 edges for the channel, and dielectric-dependent PBE0 edges for the vibrating glass. The channel is two mirrored halves, whose backs are capped with hydrogen and face each other across a gap.", "check_against_measurements": {"summary": "Barriers for holes were compared with 18 photoemission values from three groups, mostly of simple oxides on GaN. A change of insulator within one group's values was 0.63 eV off, against 1.03 eV for predicting no change, but among the metal oxides alone it was hardly better than predicting no change. Barriers for electrons failed the same check (1.6 eV off, no better than no change), and oxynitrides, the interface's own dipole and the other properties are unchecked.", "properties": {"barrier for holes": {"bar": "missed, with an error in a change of 0.63 eV, where 0.5 was allowed and predicting no change gives 1.03", "least_change_taken_as_resolved": "0.65 eV"}}, "failed": {"barrier for electrons": "an error in a change of 1.63 eV, against a bar of 0.50 and 1.60 for predicting no change"}}, "known_limit": "Against 12 measured cases on GaN and SiC, ten of this method's conduction edges were within about 0.8 eV, as often high as low. MgO's was about 3 eV too low, and that of an oxide of Al and Ti 1.5 eV too high. So a change in the barrier for electrons between insulators was no better than predicting none.", "caveats": ["By our own rule, a cell is partly crystallised if its cations' strongest Bragg peak is over half a perfect crystal's. Glassy ones have 0.15 to 0.4 of it, and some lie between.", "The hybrid's gaps of these glasses can miss those of real films by about 2 eV either way. Silica's is 9.9 eV against a measured 8.9 (Afanas'ev and Stesmans, 2000), and MgO's barriers on GaN are 2.3 eV for holes and 0.1 for electrons, against a measured 1.2 and 2.8 (Supardan and colleagues, 2019)."], "quench_ps": 13.8, "partly_crystallised": false, "strongest_bragg_peak_of_the_cations": 0.285, "barriers_ev": {"electrons": -0.632, "holes": 1.408}, "r2scan_gap_at_one_k_point_ev": 1.188, "largest_force_left_ev_angstrom": 0.049, "structure_from_learned_potential": {"lattice_angstrom": [[9.228, 5.328, 0.0], [-9.228, 5.328, 0.0], [0.0, 0.0, 45.238]], "sites_fractional": [["Si", 0.9991, 0.5091, 0.6064], ["Si", 0.1651, 0.8405, 0.6076], ["Si", 0.9967, 0.0042, 0.6049], ["Si", 0.166, 0.3426, 0.6076], ["Si", 0.3317, 0.6696, 0.6066], ["Si", 0.3357, 0.166, 0.6069], ["Si", 0.4946, 0.4966, 0.6058], ["Si", 0.6654, 0.833, 0.6059], ["Si", 0.5009, 0.9974, 0.6058], ["Si", 0.663, 0.3334, 0.6052], ["Si", 0.8215, 0.6618, 0.606], ["Si", 0.8325, 0.1703, 0.606], ["C", 0.1662, 0.6731, 0.5925], ["C", 0.3333, 0.9999, 0.5924], ["C", 0.1686, 0.172, 0.5937], ["C", 0.3319, 0.5025, 0.5922], ["C", 0.5, 0.8329, 0.5914], ["C", 0.4971, 0.332, 0.5915], ["C", 0.6609, 0.6654, 0.5915], ["C", 0.8301, 0.0022, 0.5916], ["C", 0.6647, 0.1674, 0.5924], ["C", 0.8302, 0.5007, 0.592], ["C", 0.9944, 0.8324, 0.5932], ["C", 0.9984, 0.3386, 0.5927], ["Si", 0.1668, 0.6683, 0.5506], ["Si", 0.3332, 0.9995, 0.5504], ["Si", 0.1676, 0.1684, 0.5509], ["Si", 0.3331, 0.5004, 0.5505], ["Si", 0.4999, 0.8328, 0.5501], ["Si", 0.499, 0.3327, 0.55], ["Si", 0.6654, 0.6664, 0.55], ["Si", 0.8323, 0.0003, 0.5501], ["Si", 0.6662, 0.1665, 0.5503], ["Si", 0.833, 0.5002, 0.5502], ["Si", 0.999, 0.8327, 0.5507], ["Si", 1.0, 0.3345, 0.5506], ["C", 0.1667, 0.5, 0.5363], ["C", 0.3333, 0.8333, 0.5363], ["C", 0.1667, 1.0, 0.5363], ["C", 0.3333, 0.3333, 0.5363], ["C", 0.5, 0.6667, 0.5363], ["C", 0.5, 0.1667, 0.5363], ["C", 0.6667, 0.5, 0.5363], ["C", 0.8333, 0.8333, 0.5363], ["C", 0.6667, 1.0, 0.5363], ["C", 0.8333, 0.3333, 0.5363], ["C", 0.0, 0.6667, 0.5363], ["C", 0.0, 0.1667, 0.5363], ["Si", 0.1667, 0.5, 0.4945], ["Si", 0.3333, 0.8333, 0.4945], ["Si", 0.1667, 1.0, 0.4945], ["Si", 0.3333, 0.3333, 0.4945], ["Si", 0.5, 0.6667, 0.4945], ["Si", 0.5, 0.1667, 0.4945], ["Si", 0.6667, 0.5, 0.4945], ["Si", 0.8333, 0.8333, 0.4945], ["Si", 0.6667, 1.0, 0.4945], ["Si", 0.8333, 0.3333, 0.4945], ["Si", 0.0, 0.6667, 0.4945], ["Si", 0.0, 0.1667, 0.4945], ["C", 0.1667, 0.6667, 0.4805], ["C", 0.3333, 0.0, 0.4805], ["C", 0.1667, 0.1667, 0.4805], ["C", 0.3333, 0.5, 0.4805], ["C", 0.5, 0.8333, 0.4805], ["C", 0.5, 0.3333, 0.4805], ["C", 0.6667, 0.6667, 0.4805], ["C", 0.8333, 0.0, 0.4805], ["C", 0.6667, 0.1667, 0.4805], ["C", 0.8333, 0.5, 0.4805], ["C", 0.0, 0.8333, 0.4805], ["C", 0.0, 0.3333, 0.4805], ["Si", 0.1667, 0.6667, 0.4388], ["Si", 0.3333, 0.0, 0.4388], ["Si", 0.1667, 0.1667, 0.4388], ["Si", 0.3333, 0.5, 0.4388], ["Si", 0.5, 0.8333, 0.4388], ["Si", 0.5, 0.3333, 0.4388], ["Si", 0.6667, 0.6667, 0.4388], ["Si", 0.8333, 0.0, 0.4388], ["Si", 0.6667, 0.1667, 0.4388], ["Si", 0.8333, 0.5, 0.4388], ["Si", 0.0, 0.8333, 0.4388], ["Si", 0.0, 0.3333, 0.4388], ["C", 1.0, 0.5, 0.425], ["C", 0.1667, 0.8333, 0.425], ["C", 0.0, 0.0, 0.425], ["C", 0.1667, 0.3333, 0.425], ["C", 0.3333, 0.6667, 0.425], ["C", 0.3333, 0.1667, 0.425], ["C", 0.5, 0.5, 0.425], ["C", 0.6667, 0.8333, 0.425], ["C", 0.5, 1.0, 0.425], ["C", 0.6667, 0.3333, 0.425], ["C", 0.8333, 0.6667, 0.425], ["C", 0.8333, 0.1667, 0.425], ["Si", 1.0, 0.5, 0.3831], ["Si", 0.1667, 0.8333, 0.3831], ["Si", 0.0, 0.0, 0.3831], ["Si", 0.1667, 0.3333, 0.3831], ["Si", 0.3333, 0.6667, 0.3831], ["Si", 0.3333, 0.1667, 0.3831], ["Si", 0.5, 0.5, 0.3831], ["Si", 0.6667, 0.8333, 0.3831], ["Si", 0.5, 1.0, 0.3831], ["Si", 0.6667, 0.3333, 0.3831], ["Si", 0.8333, 0.6667, 0.3831], ["Si", 0.8333, 0.1667, 0.3831], ["C", 0.1667, 0.6667, 0.3692], ["C", 0.3333, 0.0, 0.3692], ["C", 0.1667, 0.1667, 0.3692], ["C", 0.3333, 0.5, 0.3692], ["C", 0.5, 0.8333, 0.3692], ["C", 0.5, 0.3333, 0.3692], ["C", 0.6667, 0.6667, 0.3692], ["C", 0.8333, 0.0, 0.3692], ["C", 0.6667, 0.1667, 0.3692], ["C", 0.8333, 0.5, 0.3692], ["C", 0.0, 0.8333, 0.3692], ["C", 0.0, 0.3333, 0.3692], ["H", 0.1667, 0.6667, 0.3455], ["H", 0.3333, 0.0, 0.3455], ["H", 0.1667, 0.1667, 0.3455], ["H", 0.3333, 0.5, 0.3455], ["H", 0.5, 0.8333, 0.3455], ["H", 0.5, 0.3333, 0.3455], ["H", 0.6667, 0.6667, 0.3455], ["H", 0.8333, 0.0, 0.3455], ["H", 0.6667, 0.1667, 0.3455], ["H", 0.8333, 0.5, 0.3455], ["H", 0.0, 0.8333, 0.3455], ["H", 0.0, 0.3333, 0.3455], ["Si", 0.003, 0.5015, 0.0002], ["Si", 0.1717, 0.8389, 0.9991], ["Si", 0.0032, 0.0011, 0.0013], ["Si", 0.1652, 0.3318, 0.0006], ["Si", 0.3338, 0.6632, 0.999], ["Si", 0.3377, 0.1727, 0.001], ["Si", 0.5002, 0.5006, 0.0021], ["Si", 0.6657, 0.8325, 0.9985], ["Si", 0.5008, 0.0014, 0.9997], ["Si", 0.6673, 0.3399, 0.0001], ["Si", 0.8401, 0.672, 0.0017], ["Si", 0.8329, 0.1669, 0.9993], ["C", 0.1698, 0.6697, 0.0131], ["C", 0.3371, 0.0038, 0.0137], ["C", 0.1685, 0.1679, 0.0144], ["C", 0.3325, 0.4987, 0.0148], ["C", 0.4997, 0.8335, 0.0131], ["C", 0.5018, 0.3361, 0.0153], ["C", 0.6692, 0.669, 0.0138], ["C", 0.8333, 0.9997, 0.0131], ["C", 0.6671, 0.1698, 0.013], ["C", 0.8365, 0.5022, 0.0138], ["C", 0.0054, 0.837, 0.0155], ["C", 0.9986, 0.3327, 0.0141], ["Si", 0.1674, 0.6674, 0.0552], ["Si", 0.3339, 0.0003, 0.0555], ["Si", 0.167, 0.1669, 0.0559], ["Si", 0.3328, 0.4998, 0.056], ["Si", 0.4998, 0.8332, 0.0552], ["Si", 0.5002, 0.3336, 0.0563], ["Si", 0.6672, 0.6677, 0.0557], ["Si", 0.8329, 0.9996, 0.0552], ["Si", 0.6666, 0.1672, 0.0552], ["Si", 0.834, 0.5002, 0.0557], ["Si", 0.0013, 0.834, 0.0562], ["Si", 0.9995, 0.3331, 0.0556], ["C", 0.1667, 0.5, 0.0695], ["C", 0.3333, 0.8333, 0.0695], ["C", 0.1667, 1.0, 0.0695], ["C", 0.3333, 0.3333, 0.0695], ["C", 0.5, 0.6667, 0.0695], ["C", 0.5, 0.1667, 0.0695], ["C", 0.6667, 0.5, 0.0695], ["C", 0.8333, 0.8333, 0.0695], ["C", 0.6667, 1.0, 0.0695], ["C", 0.8333, 0.3333, 0.0695], ["C", 0.0, 0.6667, 0.0695], ["C", 0.0, 0.1667, 0.0695], ["Si", 0.1667, 0.5, 0.1113], ["Si", 0.3333, 0.8333, 0.1113], ["Si", 0.1667, 1.0, 0.1113], ["Si", 0.3333, 0.3333, 0.1113], ["Si", 0.5, 0.6667, 0.1113], ["Si", 0.5, 0.1667, 0.1113], ["Si", 0.6667, 0.5, 0.1113], ["Si", 0.8333, 0.8333, 0.1113], ["Si", 0.6667, 1.0, 0.1113], ["Si", 0.8333, 0.3333, 0.1113], ["Si", 0.0, 0.6667, 0.1113], ["Si", 0.0, 0.1667, 0.1113], ["C", 0.1667, 0.6667, 0.1253], ["C", 0.3333, 0.0, 0.1253], ["C", 0.1667, 0.1667, 0.1253], ["C", 0.3333, 0.5, 0.1253], ["C", 0.5, 0.8333, 0.1253], ["C", 0.5, 0.3333, 0.1253], ["C", 0.6667, 0.6667, 0.1253], ["C", 0.8333, 0.0, 0.1253], ["C", 0.6667, 0.1667, 0.1253], ["C", 0.8333, 0.5, 0.1253], ["C", 0.0, 0.8333, 0.1253], ["C", 0.0, 0.3333, 0.1253], ["Si", 0.1667, 0.6667, 0.167], ["Si", 0.3333, 0.0, 0.167], ["Si", 0.1667, 0.1667, 0.167], ["Si", 0.3333, 0.5, 0.167], ["Si", 0.5, 0.8333, 0.167], ["Si", 0.5, 0.3333, 0.167], ["Si", 0.6667, 0.6667, 0.167], ["Si", 0.8333, 0.0, 0.167], ["Si", 0.6667, 0.1667, 0.167], ["Si", 0.8333, 0.5, 0.167], ["Si", 0.0, 0.8333, 0.167], ["Si", 0.0, 0.3333, 0.167], ["C", 1.0, 0.5, 0.1808], ["C", 0.1667, 0.8333, 0.1808], ["C", 0.0, 0.0, 0.1808], ["C", 0.1667, 0.3333, 0.1808], ["C", 0.3333, 0.6667, 0.1808], ["C", 0.3333, 0.1667, 0.1808], ["C", 0.5, 0.5, 0.1808], ["C", 0.6667, 0.8333, 0.1808], ["C", 0.5, 1.0, 0.1808], ["C", 0.6667, 0.3333, 0.1808], ["C", 0.8333, 0.6667, 0.1808], ["C", 0.8333, 0.1667, 0.1808], ["Si", 1.0, 0.5, 0.2226], ["Si", 0.1667, 0.8333, 0.2226], ["Si", 0.0, 0.0, 0.2226], ["Si", 0.1667, 0.3333, 0.2226], ["Si", 0.3333, 0.6667, 0.2226], ["Si", 0.3333, 0.1667, 0.2226], ["Si", 0.5, 0.5, 0.2226], ["Si", 0.6667, 0.8333, 0.2226], ["Si", 0.5, 1.0, 0.2226], ["Si", 0.6667, 0.3333, 0.2226], ["Si", 0.8333, 0.6667, 0.2226], ["Si", 0.8333, 0.1667, 0.2226], ["C", 0.1667, 0.6667, 0.2366], ["C", 0.3333, 0.0, 0.2366], ["C", 0.1667, 0.1667, 0.2366], ["C", 0.3333, 0.5, 0.2366], ["C", 0.5, 0.8333, 0.2366], ["C", 0.5, 0.3333, 0.2366], ["C", 0.6667, 0.6667, 0.2366], ["C", 0.8333, 0.0, 0.2366], ["C", 0.6667, 0.1667, 0.2366], ["C", 0.8333, 0.5, 0.2366], ["C", 0.0, 0.8333, 0.2366], ["C", 0.0, 0.3333, 0.2366], ["H", 0.1667, 0.6667, 0.2602], ["H", 0.3333, 0.0, 0.2602], ["H", 0.1667, 0.1667, 0.2602], ["H", 0.3333, 0.5, 0.2602], ["H", 0.5, 0.8333, 0.2602], ["H", 0.5, 0.3333, 0.2602], ["H", 0.6667, 0.6667, 0.2602], ["H", 0.8333, 0.0, 0.2602], ["H", 0.6667, 0.1667, 0.2602], ["H", 0.8333, 0.5, 0.2602], ["H", 0.0, 0.8333, 0.2602], ["H", 0.0, 0.3333, 0.2602], ["O", 0.3446, 0.3691, 0.918], ["O", 0.1157, 0.2551, 0.7412], ["O", 0.2731, 0.781, 0.7507], ["Ti", 0.625, 0.4536, 0.666], ["Si", 0.0065, 0.8403, 0.9508], ["Ti", 0.1571, 0.4833, 0.9437], ["N", 0.6439, 0.5615, 0.7572], ["N", 0.2325, 0.2633, 0.7976], ["Ti", 0.9365, 0.1458, 0.8162], ["O", 0.009, 0.5414, 0.6423], ["N", 0.6923, 0.0176, 0.9021], ["O", 0.6619, 0.6356, 0.8567], ["Si", 0.5029, 0.4072, 0.7397], ["Si", 0.3921, 0.2571, 0.7939], ["N", 0.8114, 0.5125, 0.6931], ["N", 0.3307, 0.6321, 0.9614], ["O", 0.1746, 0.0733, 0.6867], ["Ti", 0.642, 0.935, 0.7765], ["O", 0.9734, 0.988, 0.8167], ["N", 0.3511, 0.1912, 0.9626], ["O", 0.559, 0.8329, 0.8562], ["O", 0.0289, 0.4942, 0.8452], ["O", 0.7047, 0.2071, 0.6896], ["N", 0.6431, 0.8247, 0.9601], ["Ti", 0.1554, 0.5155, 0.6676], ["O", 0.7083, 0.365, 0.7584], ["O", 0.3548, 0.5414, 0.8602], ["Si", 0.6002, 0.2311, 0.8825], ["Si", 0.7359, 0.7464, 0.6655], ["Si", 0.9893, 0.469, 0.8103], ["O", 0.6561, 0.3399, 0.6415], ["O", 0.9865, 0.0164, 0.6401], ["O", 0.6053, 0.6331, 0.6889], ["Ti", 0.5031, 0.4534, 0.8495], ["N", 0.1512, 0.3213, 0.9627], ["O", 0.8165, 0.1515, 0.9633], ["Ti", 0.5048, 0.6549, 0.9402], ["Ti", 0.9542, 0.6685, 0.6733], ["Si", 0.8492, 0.2085, 0.6767], ["N", 0.003, 0.3326, 0.7939], ["O", 0.4466, 0.7018, 0.9062], ["O", 0.0118, 0.9915, 0.9647], ["Ti", 0.2026, 0.2135, 0.9356], ["Ti", 0.2975, 0.7982, 0.7084], ["Si", 0.4054, 0.7104, 0.8715], ["N", 0.0697, 0.2342, 0.8469], ["N", 0.8934, 0.813, 0.6864], ["N", 0.548, 0.7778, 0.7486], ["O", 0.0181, 0.4982, 0.964], ["O", 0.074, 0.1599, 0.9023], ["N", 0.3894, 0.4788, 0.7439], ["O", 0.1659, 0.3767, 0.643], ["O", 0.1157, 0.6754, 0.6908], ["Ti", 0.732, 0.3496, 0.715], ["Ti", 0.2007, 0.3795, 0.7716], ["O", 0.317, 0.2798, 0.8607], ["O", 0.7718, 0.0763, 0.8393], ["Ti", 0.7987, 0.8003, 0.8272], ["N", 0.654, 0.8236, 0.6449], ["N", 0.3373, 0.6812, 0.6444], ["O", 0.8593, 0.2895, 0.7378], ["O", 0.3069, 0.592, 0.7868], ["Ti", 0.5356, 0.3711, 0.9364], ["Ti", 0.3521, 0.0438, 0.9402], ["N", 0.9481, 0.8281, 0.9159], ["Ti", 0.3276, 0.9472, 0.8399], ["Ti", 0.4697, 0.6499, 0.7129], ["Ti", 0.1843, 0.1285, 0.8315], ["Si", 0.496, 0.8274, 0.656], ["O", 0.3501, 0.1502, 0.6429], ["O", 0.7762, 0.2924, 0.8838], ["O", 0.1697, 0.9651, 0.8574], ["O", 0.2823, 0.5759, 0.7016], ["O", 0.4949, 0.4735, 0.6417], ["Ti", 0.9262, 0.1617, 0.7347], ["Ti", 0.516, 0.6296, 0.7738], ["O", 0.8936, 0.5835, 0.8891], ["O", 0.4942, 0.8255, 0.6924], ["O", 0.8319, 0.1748, 0.6419], ["O", 0.4985, 0.0027, 0.9624], ["O", 0.546, 0.3578, 0.7084], ["Ti", 0.6693, 0.0056, 0.9406], ["N", 0.8734, 0.0842, 0.6969], ["N", 0.172, 0.8617, 0.9612], ["O", 0.9908, 0.3635, 0.6853], ["O", 0.5886, 0.3583, 0.8655], ["O", 0.0766, 0.619, 0.7921], ["O", 0.637, 0.5686, 0.9176], ["O", 0.3063, 0.7858, 0.8673], ["O", 0.4313, 0.2571, 0.7596], ["Ti", 0.1924, 0.3413, 0.8753], ["O", 0.5003, 0.5014, 0.966], ["O", 0.3227, 0.8375, 0.8087], ["N", 0.785, 0.6397, 0.644], ["O", 0.1618, 0.8707, 0.6442], ["O", 0.8689, 0.6969, 0.9662], ["Si", 0.2488, 0.7122, 0.7829], ["O", 0.51, 0.9773, 0.6419], ["Ti", 0.9505, 0.4546, 0.8813], ["Ti", 0.7922, 0.6779, 0.892], ["Si", 0.6515, 0.0027, 0.866], ["O", 0.8768, 0.8602, 0.8666], ["O", 0.1022, 0.4444, 0.9023], ["Ti", 0.7123, 0.5027, 0.7883], ["O", 0.8126, 0.4001, 0.8077], ["O", 0.6044, 0.0848, 0.7835], ["O", 0.6583, 0.3642, 0.9646], ["O", 0.5377, 0.076, 0.862], ["O", 0.2161, 0.0424, 0.9157], ["O", 0.8342, 0.6756, 0.8092], ["N", 0.5171, 0.2039, 0.9157], ["Si", 0.2665, 0.0166, 0.667], ["Ti", 0.9877, 0.0098, 0.6795], ["N", 0.8328, 0.0716, 0.7719], ["Ti", 0.7784, 0.2499, 0.7765], ["Ti", 0.0491, 0.9762, 0.8892], ["N", 0.3396, 0.9643, 0.6934], ["N", 0.3522, 0.1141, 0.8169], ["O", 0.6487, 0.7934, 0.8029], ["N", 0.5252, 0.4255, 0.8092]]}, "structure_after_r2scan": {"lattice_angstrom": [[9.228, 5.328, 0.0], [-9.228, 5.328, 0.0], [0.0, 0.0, 45.238]], "sites_fractional": [["Si", 0.9995, 0.5064, 0.6059], ["Si", 0.1655, 0.8381, 0.6068], ["Si", 0.9971, 0.0019, 0.6045], ["Si", 0.1661, 0.3397, 0.6069], ["Si", 0.3319, 0.6671, 0.6062], ["Si", 0.3362, 0.1633, 0.6063], ["Si", 0.4955, 0.4941, 0.6054], ["Si", 0.6661, 0.8307, 0.6057], ["Si", 0.5013, 0.9947, 0.6057], ["Si", 0.6637, 0.3309, 0.6047], ["Si", 0.8226, 0.6597, 0.6057], ["Si", 0.833, 0.168, 0.6058], ["C", 0.1664, 0.6709, 0.5922], ["C", 0.3341, 0.9977, 0.5921], ["C", 0.1689, 0.1695, 0.5936], ["C", 0.3326, 0.5003, 0.592], ["C", 0.5004, 0.8308, 0.5912], ["C", 0.4976, 0.3298, 0.5912], ["C", 0.6617, 0.6635, 0.5914], ["C", 0.8306, 0.0004, 0.5916], ["C", 0.665, 0.1649, 0.5924], ["C", 0.8307, 0.4986, 0.5918], ["C", 0.9951, 0.8308, 0.593], ["C", 0.9984, 0.3361, 0.5925], ["Si", 0.1669, 0.6679, 0.5505], ["Si", 0.3335, 0.9991, 0.5503], ["Si", 0.1677, 0.168, 0.5508], ["Si", 0.3334, 0.5001, 0.5504], ["Si", 0.5, 0.8324, 0.55], ["Si", 0.4991, 0.3323, 0.5499], ["Si", 0.6655, 0.6661, 0.55], ["Si", 0.8323, 0.9999, 0.5501], ["Si", 0.6662, 0.1661, 0.5503], ["Si", 0.833, 0.4998, 0.5501], ["Si", 0.9989, 0.8322, 0.5506], ["Si", 0.9998, 0.334, 0.5505], ["C", 0.1667, 0.5, 0.5363], ["C", 0.3333, 0.8333, 0.5363], ["C", 0.1667, 1.0, 0.5363], ["C", 0.3333, 0.3333, 0.5363], ["C", 0.5, 0.6667, 0.5363], ["C", 0.5, 0.1667, 0.5363], ["C", 0.6667, 0.5, 0.5363], ["C", 0.8333, 0.8333, 0.5363], ["C", 0.6667, 1.0, 0.5363], ["C", 0.8333, 0.3333, 0.5363], ["C", 0.0, 0.6667, 0.5363], ["C", 0.0, 0.1667, 0.5363], ["Si", 0.1667, 0.5, 0.4945], ["Si", 0.3333, 0.8333, 0.4945], ["Si", 0.1667, 1.0, 0.4945], ["Si", 0.3333, 0.3333, 0.4945], ["Si", 0.5, 0.6667, 0.4945], ["Si", 0.5, 0.1667, 0.4945], ["Si", 0.6667, 0.5, 0.4945], ["Si", 0.8333, 0.8333, 0.4945], ["Si", 0.6667, 1.0, 0.4945], ["Si", 0.8333, 0.3333, 0.4945], ["Si", 0.0, 0.6667, 0.4945], ["Si", 0.0, 0.1667, 0.4945], ["C", 0.1667, 0.6667, 0.4805], ["C", 0.3333, 0.0, 0.4805], ["C", 0.1667, 0.1667, 0.4805], ["C", 0.3333, 0.5, 0.4805], ["C", 0.5, 0.8333, 0.4805], ["C", 0.5, 0.3333, 0.4805], ["C", 0.6667, 0.6667, 0.4805], ["C", 0.8333, 0.0, 0.4805], ["C", 0.6667, 0.1667, 0.4805], ["C", 0.8333, 0.5, 0.4805], ["C", 0.0, 0.8333, 0.4805], ["C", 0.0, 0.3333, 0.4805], ["Si", 0.1667, 0.6667, 0.4388], ["Si", 0.3333, 0.0, 0.4388], ["Si", 0.1667, 0.1667, 0.4388], ["Si", 0.3333, 0.5, 0.4388], ["Si", 0.5, 0.8333, 0.4388], ["Si", 0.5, 0.3333, 0.4388], ["Si", 0.6667, 0.6667, 0.4388], ["Si", 0.8333, 0.0, 0.4388], ["Si", 0.6667, 0.1667, 0.4388], ["Si", 0.8333, 0.5, 0.4388], ["Si", 0.0, 0.8333, 0.4388], ["Si", 0.0, 0.3333, 0.4388], ["C", 1.0, 0.5, 0.425], ["C", 0.1667, 0.8333, 0.425], ["C", 0.0, 0.0, 0.425], ["C", 0.1667, 0.3333, 0.425], ["C", 0.3333, 0.6667, 0.425], ["C", 0.3333, 0.1667, 0.425], ["C", 0.5, 0.5, 0.425], ["C", 0.6667, 0.8333, 0.425], ["C", 0.5, 1.0, 0.425], ["C", 0.6667, 0.3333, 0.425], ["C", 0.8333, 0.6667, 0.425], ["C", 0.8333, 0.1667, 0.425], ["Si", 1.0, 0.5, 0.3831], ["Si", 0.1667, 0.8333, 0.3831], ["Si", 0.0, 0.0, 0.3831], ["Si", 0.1667, 0.3333, 0.3831], ["Si", 0.3333, 0.6667, 0.3831], ["Si", 0.3333, 0.1667, 0.3831], ["Si", 0.5, 0.5, 0.3831], ["Si", 0.6667, 0.8333, 0.3831], ["Si", 0.5, 1.0, 0.3831], ["Si", 0.6667, 0.3333, 0.3831], ["Si", 0.8333, 0.6667, 0.3831], ["Si", 0.8333, 0.1667, 0.3831], ["C", 0.1667, 0.6667, 0.3692], ["C", 0.3333, 0.0, 0.3692], ["C", 0.1667, 0.1667, 0.3692], ["C", 0.3333, 0.5, 0.3692], ["C", 0.5, 0.8333, 0.3692], ["C", 0.5, 0.3333, 0.3692], ["C", 0.6667, 0.6667, 0.3692], ["C", 0.8333, 0.0, 0.3692], ["C", 0.6667, 0.1667, 0.3692], ["C", 0.8333, 0.5, 0.3692], ["C", 0.0, 0.8333, 0.3692], ["C", 0.0, 0.3333, 0.3692], ["H", 0.1667, 0.6667, 0.3455], ["H", 0.3333, 0.0, 0.3455], ["H", 0.1667, 0.1667, 0.3455], ["H", 0.3333, 0.5, 0.3455], ["H", 0.5, 0.8333, 0.3455], ["H", 0.5, 0.3333, 0.3455], ["H", 0.6667, 0.6667, 0.3455], ["H", 0.8333, 0.0, 0.3455], ["H", 0.6667, 0.1667, 0.3455], ["H", 0.8333, 0.5, 0.3455], ["H", 0.0, 0.8333, 0.3455], ["H", 0.0, 0.3333, 0.3455], ["Si", 0.0022, 0.4999, 1.0], ["Si", 0.1705, 0.8367, 0.9989], ["Si", 0.002, 0.9994, 0.0008], ["Si", 0.1649, 0.3306, 0.0003], ["Si", 0.3332, 0.6624, 0.9993], ["Si", 0.3373, 0.1708, 0.0005], ["Si", 0.5004, 0.4993, 0.0012], ["Si", 0.6652, 0.8315, 0.9987], ["Si", 0.5005, 0.9997, 0.9997], ["Si", 0.6673, 0.3379, 0.9998], ["Si", 0.8388, 0.67, 0.0014], ["Si", 0.8327, 0.1658, 0.9991], ["C", 0.1687, 0.6681, 0.013], ["C", 0.3365, 0.0022, 0.0135], ["C", 0.1678, 0.1662, 0.0139], ["C", 0.3329, 0.4976, 0.0144], ["C", 0.4994, 0.8325, 0.0132], ["C", 0.5015, 0.3348, 0.0148], ["C", 0.6685, 0.6673, 0.0135], ["C", 0.8336, 0.999, 0.0129], ["C", 0.6669, 0.1683, 0.0128], ["C", 0.836, 0.501, 0.0135], ["C", 0.0041, 0.8354, 0.0151], ["C", 0.9986, 0.3319, 0.0138], ["Si", 0.1672, 0.6672, 0.0552], ["Si", 0.3338, 0.0002, 0.0555], ["Si", 0.1669, 0.1666, 0.0558], ["Si", 0.3329, 0.4994, 0.0558], ["Si", 0.4996, 0.8329, 0.0553], ["Si", 0.5, 0.3333, 0.0561], ["Si", 0.667, 0.6672, 0.0555], ["Si", 0.833, 0.9994, 0.0552], ["Si", 0.6666, 0.167, 0.0552], ["Si", 0.8339, 0.4999, 0.0556], ["Si", 0.0011, 0.8338, 0.0561], ["Si", 0.9994, 0.3328, 0.0555], ["C", 0.1667, 0.5, 0.0695], ["C", 0.3333, 0.8333, 0.0695], ["C", 0.1667, 1.0, 0.0695], ["C", 0.3333, 0.3333, 0.0695], ["C", 0.5, 0.6667, 0.0695], ["C", 0.5, 0.1667, 0.0695], ["C", 0.6667, 0.5, 0.0695], ["C", 0.8333, 0.8333, 0.0695], ["C", 0.6667, 1.0, 0.0695], ["C", 0.8333, 0.3333, 0.0695], ["C", 0.0, 0.6667, 0.0695], ["C", 0.0, 0.1667, 0.0695], ["Si", 0.1667, 0.5, 0.1113], ["Si", 0.3333, 0.8333, 0.1113], ["Si", 0.1667, 1.0, 0.1113], ["Si", 0.3333, 0.3333, 0.1113], ["Si", 0.5, 0.6667, 0.1113], ["Si", 0.5, 0.1667, 0.1113], ["Si", 0.6667, 0.5, 0.1113], ["Si", 0.8333, 0.8333, 0.1113], ["Si", 0.6667, 1.0, 0.1113], ["Si", 0.8333, 0.3333, 0.1113], ["Si", 0.0, 0.6667, 0.1113], ["Si", 0.0, 0.1667, 0.1113], ["C", 0.1667, 0.6667, 0.1253], ["C", 0.3333, 0.0, 0.1253], ["C", 0.1667, 0.1667, 0.1253], ["C", 0.3333, 0.5, 0.1253], ["C", 0.5, 0.8333, 0.1253], ["C", 0.5, 0.3333, 0.1253], ["C", 0.6667, 0.6667, 0.1253], ["C", 0.8333, 0.0, 0.1253], ["C", 0.6667, 0.1667, 0.1253], ["C", 0.8333, 0.5, 0.1253], ["C", 0.0, 0.8333, 0.1253], ["C", 0.0, 0.3333, 0.1253], ["Si", 0.1667, 0.6667, 0.167], ["Si", 0.3333, 0.0, 0.167], ["Si", 0.1667, 0.1667, 0.167], ["Si", 0.3333, 0.5, 0.167], ["Si", 0.5, 0.8333, 0.167], ["Si", 0.5, 0.3333, 0.167], ["Si", 0.6667, 0.6667, 0.167], ["Si", 0.8333, 0.0, 0.167], ["Si", 0.6667, 0.1667, 0.167], ["Si", 0.8333, 0.5, 0.167], ["Si", 0.0, 0.8333, 0.167], ["Si", 0.0, 0.3333, 0.167], ["C", 1.0, 0.5, 0.1808], ["C", 0.1667, 0.8333, 0.1808], ["C", 0.0, 0.0, 0.1808], ["C", 0.1667, 0.3333, 0.1808], ["C", 0.3333, 0.6667, 0.1808], ["C", 0.3333, 0.1667, 0.1808], ["C", 0.5, 0.5, 0.1808], ["C", 0.6667, 0.8333, 0.1808], ["C", 0.5, 1.0, 0.1808], ["C", 0.6667, 0.3333, 0.1808], ["C", 0.8333, 0.6667, 0.1808], ["C", 0.8333, 0.1667, 0.1808], ["Si", 1.0, 0.5, 0.2226], ["Si", 0.1667, 0.8333, 0.2226], ["Si", 0.0, 0.0, 0.2226], ["Si", 0.1667, 0.3333, 0.2226], ["Si", 0.3333, 0.6667, 0.2226], ["Si", 0.3333, 0.1667, 0.2226], ["Si", 0.5, 0.5, 0.2226], ["Si", 0.6667, 0.8333, 0.2226], ["Si", 0.5, 1.0, 0.2226], ["Si", 0.6667, 0.3333, 0.2226], ["Si", 0.8333, 0.6667, 0.2226], ["Si", 0.8333, 0.1667, 0.2226], ["C", 0.1667, 0.6667, 0.2366], ["C", 0.3333, 0.0, 0.2366], ["C", 0.1667, 0.1667, 0.2366], ["C", 0.3333, 0.5, 0.2366], ["C", 0.5, 0.8333, 0.2366], ["C", 0.5, 0.3333, 0.2366], ["C", 0.6667, 0.6667, 0.2366], ["C", 0.8333, 0.0, 0.2366], ["C", 0.6667, 0.1667, 0.2366], ["C", 0.8333, 0.5, 0.2366], ["C", 0.0, 0.8333, 0.2366], ["C", 0.0, 0.3333, 0.2366], ["H", 0.1667, 0.6667, 0.2602], ["H", 0.3333, 0.0, 0.2602], ["H", 0.1667, 0.1667, 0.2602], ["H", 0.3333, 0.5, 0.2602], ["H", 0.5, 0.8333, 0.2602], ["H", 0.5, 0.3333, 0.2602], ["H", 0.6667, 0.6667, 0.2602], ["H", 0.8333, 0.0, 0.2602], ["H", 0.6667, 0.1667, 0.2602], ["H", 0.8333, 0.5, 0.2602], ["H", 0.0, 0.8333, 0.2602], ["H", 0.0, 0.3333, 0.2602], ["O", 0.3401, 0.3545, 0.9161], ["O", 0.1193, 0.2413, 0.7407], ["O", 0.2743, 0.7641, 0.7502], ["Ti", 0.6256, 0.4477, 0.6655], ["Si", 0.0045, 0.8362, 0.9507], ["Ti", 0.1562, 0.482, 0.9435], ["N", 0.6475, 0.5481, 0.7567], ["N", 0.241, 0.2472, 0.7963], ["Ti", 0.9376, 0.1283, 0.8165], ["O", 0.0105, 0.5376, 0.6418], ["N", 0.69, 0.0007, 0.9026], ["O", 0.6717, 0.621, 0.8552], ["Si", 0.5072, 0.3957, 0.7391], ["Si", 0.3998, 0.2415, 0.7931], ["N", 0.8147, 0.5059, 0.692], ["N", 0.3303, 0.6349, 0.9612], ["O", 0.1791, 0.0689, 0.6861], ["Ti", 0.6415, 0.922, 0.7777], ["O", 0.9783, 0.9759, 0.8147], ["N", 0.3503, 0.1859, 0.9617], ["O", 0.5612, 0.8151, 0.8564], ["O", 0.0327, 0.4703, 0.8453], ["O", 0.7062, 0.2002, 0.6896], ["N", 0.644, 0.8246, 0.9601], ["Ti", 0.1574, 0.5102, 0.6669], ["O", 0.7174, 0.3585, 0.7579], ["O", 0.3562, 0.5256, 0.8589], ["Si", 0.604, 0.2159, 0.8823], ["Si", 0.7368, 0.7413, 0.6654], ["Si", 0.9962, 0.4524, 0.8103], ["O", 0.6581, 0.3358, 0.6411], ["O", 0.986, 0.0107, 0.6399], ["O", 0.607, 0.6278, 0.6888], ["Ti", 0.5117, 0.4369, 0.8487], ["N", 0.1542, 0.3225, 0.962], ["O", 0.8185, 0.1513, 0.9629], ["Ti", 0.4997, 0.6543, 0.9417], ["Ti", 0.9568, 0.6627, 0.6729], ["Si", 0.8514, 0.2026, 0.6765], ["N", 0.0071, 0.3147, 0.7936], ["O", 0.4398, 0.6793, 0.9058], ["O", 0.012, 0.9896, 0.9639], ["Ti", 0.2016, 0.207, 0.9363], ["Ti", 0.2996, 0.794, 0.708], ["Si", 0.4056, 0.6927, 0.871], ["N", 0.0764, 0.2115, 0.847], ["N", 0.8951, 0.8086, 0.6858], ["N", 0.5528, 0.7676, 0.7488], ["O", 0.0175, 0.4966, 0.9635], ["O", 0.075, 0.1496, 0.9027], ["N", 0.3936, 0.4675, 0.7432], ["O", 0.1662, 0.3729, 0.6423], ["O", 0.1209, 0.67, 0.6899], ["Ti", 0.74, 0.3449, 0.7147], ["Ti", 0.2074, 0.3633, 0.7711], ["O", 0.3242, 0.2679, 0.8595], ["O", 0.7714, 0.0567, 0.8393], ["Ti", 0.8053, 0.7854, 0.8265], ["N", 0.6539, 0.818, 0.6448], ["N", 0.3368, 0.6772, 0.6441], ["O", 0.8657, 0.2794, 0.7376], ["O", 0.3126, 0.5778, 0.7857], ["Ti", 0.5379, 0.3615, 0.9357], ["Ti", 0.3499, 0.035, 0.9402], ["N", 0.9479, 0.8209, 0.9153], ["Ti", 0.3308, 0.9324, 0.8395], ["Ti", 0.4683, 0.6384, 0.7127], ["Ti", 0.1885, 0.1131, 0.8307], ["Si", 0.4962, 0.8214, 0.6561], ["O", 0.3522, 0.1461, 0.6423], ["O", 0.7803, 0.2784, 0.8843], ["O", 0.1748, 0.9534, 0.8561], ["O", 0.284, 0.5611, 0.7003], ["O", 0.4971, 0.4703, 0.6414], ["Ti", 0.9284, 0.1492, 0.735], ["Ti", 0.5206, 0.6183, 0.7737], ["O", 0.9053, 0.5772, 0.8864], ["O", 0.4927, 0.8159, 0.6925], ["O", 0.8326, 0.1696, 0.6417], ["O", 0.498, 0.9983, 0.9623], ["O", 0.551, 0.3513, 0.7074], ["Ti", 0.6707, 0.0039, 0.9413], ["N", 0.8762, 0.0784, 0.6967], ["N", 0.1707, 0.8593, 0.9609], ["O", 0.9907, 0.3585, 0.6848], ["O", 0.5953, 0.3378, 0.8626], ["O", 0.0844, 0.6039, 0.7927], ["O", 0.6438, 0.5429, 0.9149], ["O", 0.3072, 0.7682, 0.8658], ["O", 0.4381, 0.2444, 0.7585], ["Ti", 0.2022, 0.3275, 0.8755], ["O", 0.5017, 0.5003, 0.9646], ["O", 0.3355, 0.8262, 0.8077], ["N", 0.7878, 0.637, 0.6437], ["O", 0.1634, 0.867, 0.6436], ["O", 0.8664, 0.6938, 0.9657], ["Si", 0.255, 0.6985, 0.7827], ["O", 0.5103, 0.971, 0.6417], ["Ti", 0.9543, 0.441, 0.8814], ["Ti", 0.7987, 0.6655, 0.8912], ["Si", 0.6519, 0.9845, 0.8665], ["O", 0.8866, 0.8473, 0.8652], ["O", 0.1071, 0.4368, 0.9025], ["Ti", 0.7209, 0.4933, 0.7878], ["O", 0.8205, 0.3886, 0.807], ["O", 0.608, 0.0761, 0.7831], ["O", 0.6594, 0.358, 0.9641], ["O", 0.5406, 0.0597, 0.862], ["O", 0.2185, 0.0315, 0.9143], ["O", 0.8467, 0.6689, 0.8071], ["N", 0.5169, 0.1939, 0.9149], ["Si", 0.2697, 0.0123, 0.6662], ["Ti", 0.9925, 0.0049, 0.6791], ["N", 0.831, 0.0547, 0.7714], ["Ti", 0.7823, 0.2379, 0.7762], ["Ti", 0.0529, 0.9696, 0.8889], ["N", 0.342, 0.9586, 0.6926], ["N", 0.3573, 0.0975, 0.8158], ["O", 0.6531, 0.7775, 0.8024], ["N", 0.5321, 0.4109, 0.8083]]}, "definitions": "The barrier for holes is the channel's valence edge less the insulator's, and that for electrons is the insulator's conduction edge less the channel's. By our own rule, the glass's valence edge passes over one filled level for every 20 anions, which in oxides usually puts it 0.2 to 0.7 eV under the highest, and with nitrogen can put it further. Its conduction edge passes over up to as many empty levels that are spread over fewer than ten atoms.", "run_times": ["r²SCAN and HSE06 on the channel's crystal (8 atoms): 8 s on 16 vCPUs (Intel Xeon).", "melt, quench and vibrations of the glass with PET-MAD, 6 runs (110 atoms): 1,357 to 1,511 s each on 4 vCPUs (Intel Xeon).", "r²SCAN relaxation of the glass in the DFT code, 6 runs (110 atoms): 198 to 431 s each on 16 vCPUs (AMD EPYC, Intel Xeon).", "levels of the glass in the DFT code, once with HSE06 and twice with dielectric-dependent PBE0, 6 runs (110 atoms): 346 to 658 s each on 16 vCPUs (AMD EPYC, Intel Xeon).", "melt and quench of the insulator on the channel with PET-MAD, 10 runs (288 atoms): 726 to 2,466 s each on 16 vCPUs (AMD EPYC, Intel Xeon).", "r²SCAN relaxation of the stack in the DFT code, 10 runs (384 atoms): 196 to 513 s each on 16 vCPUs (AMD EPYC, Intel Xeon)."]}